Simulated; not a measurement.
{"material": "amorphous B₅₉Li₂₅Y₁₆ oxide", "family": "silicate glasses and oxynitrides", "design": {"base": "B", "second": "Y", "second_percent": 16, "third": "Li", "third_percent": 25, "fourth": null, "fourth_percent": 0, "nitrogen": 0}, "nominal_atomic_percent": {"B": 26.22, "Li": 11.11, "O": 55.56, "Y": 7.11}, "method": "The learned potential PET-MAD-S 1.6 cooled 6 melts of about 99 atoms (starting temperature 2500 to 2800 K) at 69 to 77 K/ps, with its pressure corrected to DFT's, to 45% of their starting temperature, and then to 300 K in a few ps. r²SCAN+rVV10 then relaxed each glass's atoms and volume at 0 K. Springs kept the hot anions from pairing. So fast a quench leaves more disorder than a real glass has, and the composition may really crystallise or unmix. VASP then calculated the cells in r²SCAN+rVV10 at one k-point, without spin. A cell counts as relaxed if no force is over 0.15 eV/Å. A learned potential proposes how the ions follow a strain or a field, and directions in which it slides are pinned. That can leave one cell's modulus a fifth too high. The moduli are Voigt's averages, an upper bound. Neighbours are counted within 1.32 times the cation's usual distance to its three nearest anions, and their means are over the cations. The mean bond length averages each kind of bond's median. The formation energy is from the elements' crystals and molecules, whose runs had their own cutoff and k-meshes, with no correction. The electrons' responses are plain r²SCAN's. The spectrum is of independent electrons on a finer mesh, with the empty bands raised by HSE06's shift. Tauc's line is fitted where α is 30,000 to 200,000 per cm, and no gap is given where it ends well below the cells' lowest transitions. The index is at 633 nm, from ε∞ in a finite field, with that spectrum's dispersion.", "check_against_measurements": {"summary": "Against measurements on dense films and bulk glasses of oxides and oxynitrides, this method's mean error, and its root-mean-square error in a change, were: density 1% low and 5% (45 cases); Young's modulus 18% low and 21% (29 cases); index 1% high and 3% (34 cases); dielectric constant κ 3% low and 37% (76 cases); Tauc gap 13% low and 23% (31 cases, and 1 with no value). Over amorphous materials of all sorts, they were 1% high and 2% for 50 bond lengths, and 1% high and 13% for 53 coordination numbers. No formation energy or thermal conductivity was compared.", "properties": {"density": {"bar": "met", "least_change_taken_as_resolved": "12%"}, "Young's modulus": {"bar": "missed, with an error in a change of 21% (23% among films), against a bar of 11% and 64% for predicting no change", "least_change_taken_as_resolved": "26%"}, "refractive index": {"bar": "missed, with an error in a change of 4.1% among films, against a bar of 3.5% and 19% for predicting no change", "least_change_taken_as_resolved": "7%"}, "dielectric constant κ": {"bar": "missed, with an error in a change of 37% (45% among films), against a bar of 15% and 90% for predicting no change", "least_change_taken_as_resolved": "57%"}, "Tauc gap": {"bar": "missed, with an error in a change of 23%, against a bar of 9% and 39% for predicting no change", "least_change_taken_as_resolved": "26%"}, "mean bond length": {"bar": "missed, with an error in a change of 2.7% among films, against a bar of 2% and 22% for predicting no change", "least_change_taken_as_resolved": "4%"}, "mean coordination number": {"bar": "missed, with an error in a change of 13% (15% among films), against a bar of 10% and 69% for predicting no change", "least_change_taken_as_resolved": "17%"}}}, "density_g_per_cm3": {"mean": 2.922, "standard_error": 0.044, "cells": 6}, "youngs_modulus_gpa": {"mean": 71.761, "standard_error": 4.088, "cells": 6}, "refractive_index": {"mean": 1.659, "standard_error": 0.009, "cells": 4}, "static_dielectric_constant": {"mean": 8.814, "standard_error": 0.387, "cells": 4}, "tauc_gap_ev": {"mean": 6.775, "standard_error": 0.061, "cells": 4}, "mean_coordination": {"mean": 4.053, "standard_error": 0.034, "cells": 6}, "mean_bond_length_angstrom": {"mean": 1.811, "standard_error": 0.007, "cells": 6}, "formation_energy_ev_per_atom": {"mean": -2.792, "standard_error": 0.004, "cells": 6}, "reuss_lower_bound_on_youngs_modulus_gpa": 60.535, "neighbours": {"B": {"O": {"number": 3.147, "median_distance_angstrom": 1.385}}, "Li": {"O": {"number": 4.273, "median_distance_angstrom": 2.013}}, "O": {"B": {"number": 1.488, "median_distance_angstrom": 1.385}, "Li": {"number": 0.855, "median_distance_angstrom": 2.013}, "Y": {"number": 0.9, "median_distance_angstrom": 2.324}}, "Y": {"O": {"number": 7.071, "median_distance_angstrom": 2.324}}}, "spectrum": {"note": "Near and below the gap it includes the defect states that so fast a quench leaves.", "photon_energy_ev": [5.8, 6.3, 6.8, 7.3, 7.8, 8.3, 8.8, 9.3, 9.8], "epsilon_2": [0.0, 0.001, 0.037, 0.179, 0.548, 1.183, 1.805, 2.37, 2.708]}, "notes_on_the_results": {"remarks": ["HSE06's highest filled and lowest empty levels at Γ, which may be a defect's, lie 6.74, 6.35, 6.49, 6.44 eV apart in the cells. It puts the six levels on each side of the gap 1.21 eV further apart, on average, than r²SCAN does.", "Tauc's line is fitted to the cells' mean r²SCAN spectrum of independent electrons, raised by that much, where α is 30,000 to 200,000 cm⁻¹. α first reaches 10,000 cm⁻¹ at 6.95 eV and 100,000 cm⁻¹ at 7.80 eV.", "The cells' own indices are 1.674, 1.642, 1.676, 1.646, and those cells' mean density is 2.974 g/cm³."]}, "run_times": ["melt and quench on the learned potential PET-MAD-S 1.6 (with VASP's single points, to correct its pressure), 6 runs (99 atoms): 3,677 to 9,849 s each on 4 vCPUs (AMD EPYC, Intel Xeon).", "r²SCAN+rVV10 relaxation in VASP, 6 runs (99 atoms): 285 to 474 s each on 16 vCPUs (AMD EPYC, Intel Xeon).", "r²SCAN response to a field in VASP, 4 runs (99 atoms): 667 to 1,042 s each on 16 vCPUs (AMD EPYC, Intel Xeon).", "r²SCAN+rVV10 force constants in VASP, 4 runs (99 atoms): 358 to 979 s each on 16 vCPUs (AMD EPYC, Intel Xeon).", "r²SCAN+rVV10 elastic constants in VASP, 6 runs (99 atoms): 725 to 1,214 s each on 16 vCPUs (AMD EPYC, Intel Xeon).", "HSE06 levels in VASP, 4 runs (99 atoms): 133 to 229 s each on 16 vCPUs (AMD EPYC, Intel Xeon).", "r²SCAN optical spectrum in VASP, 4 runs (99 atoms): 317 to 560 s each on 16 vCPUs (AMD EPYC, Intel Xeon)."]}